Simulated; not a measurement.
{"formula": "Li3ScAs2", "space_group": "P-3m1", "property": "relaxed structure and formation energy", "method": {"name": "r²SCAN", "program": "dft", "known_error": "On compounds other than oxides and halides in our tests, it missed measured formation enthalpies by 0.06 eV per atom and volumes by 1.6% on average. Its competing phases and elements may have used any of our builds. Put on one zero, their energies agreed within 0.13 meV per atom in nine of ten, but about one magnetic run in fifty ended in another state."}, "notes": ["A learned potential took the relaxation's first steps, and DFT finished it. No distortion of lower symmetry was looked for, except any that an order of spins or orbitals brings, so the crystal may be unstable against one.", "The hull is built from a list of measured and predicted phases of these elements, in the same method. Most of those were relaxed by a learned potential and then loosely by DFT, which in a few left the potential's cell as it was.", "In our tests the cohesive energies of 22 transition metals missed by 0.4 eV per atom on average, and a compound carries its elements' errors in proportion.", "A label such as Li1 counts that element's sites, in the structure's order.", "Our list of phases has no other structure of this formula, so none was compared."], "caution": "Some of these results are doubtful; see the notes after them.", "structure": {"cell": {"a": 4.125, "c": 6.494}, "sites": [["Li", "1a", 0, 0, 0], ["Li", "2d", "1/3", "2/3", 0.1561], ["Sc", "1b", 0, 0, 0.5], ["As", "2d", "1/3", "2/3", 0.7394]], "relaxed_in": "r²SCAN", "before_relaxation": {"source": "a calculated one, made by putting other elements into a structure from the Materials Project or the Crystallography Open Database and relaxing it with the learned potential PET-OMat", "space_group": "P-3m1", "cell": {"a": 4.151, "c": 6.494}, "sites": [["Li", "1a", 0, 0, 0], ["Li", "2d", "1/3", "2/3", 0.1583], ["Sc", "1b", 0, 0, 0.5], ["As", "2d", "1/3", "2/3", 0.7382]]}}, "values": {"formation_energy_eV_per_atom": -1.054, "energy_above_hull_meV_per_atom": 25, "cohesive_energy_eV_per_atom": 3.47, "band_gap_eV": 0.0, "states_at_fermi_level_per_eV_per_atom": 0.012, "unenhanced_sommerfeld_coefficient_mJ_per_K2_per_mol_of_atoms": 0.03, "density_g_per_cm3": 3.74, "volume_Å3_per_atom": 15.95, "magnetic_order": "none", "dimensions_of_bonding": 3, "is_polar": false, "nearest_neighbours_Å": {"Li–As": 2.48, "Li–Li": 2.59, "Sc–As": 2.84}, "neighbours": {"Li1": "6 Li at 2.59 Å, 6 As at 2.92 Å and 2 Sc at 3.25 Å", "Li2": "4 As (3 at 2.48 and 1 at 2.71 Å), 3 Li at 2.59 Å and 3 Sc at 3.26 Å [LiAs₄ tetrahedron, angles 106 to 113°; 3 more Li at 3.13 Å]", "Sc": "6 As at 2.84 Å and 8 Li (2 at 3.25 and 6 at 3.26 Å) [ScAs₆ octahedron]", "As": "7 Li (3 at 2.48, 1 at 2.71 and 3 at 2.92 Å) and 3 Sc at 2.84 Å"}, "lowest_mixture_of_other_formulas": [{"formula": "Li3As", "space_group": "P6_3/mmc", "share_of_atoms": 0.667, "formation_energy_eV_per_atom": -0.823, "structure_is_from": "the Materials Project"}, {"formula": "ScAs", "space_group": "Fm-3m", "share_of_atoms": 0.333, "formation_energy_eV_per_atom": -1.593, "structure_is_from": "the Materials Project"}], "energy_above_that_mixture_meV_per_atom": 25}, "notes_on_the_results": {"notes": ["The states at the Fermi level are averaged over about 0.1 eV. The mesh of k-points doesn't resolve so few, so they and the Sommerfeld coefficient are only rough.", "Through its 6 As, Li1 shares faces with 6 Li and 2 Sc, edges with 6 Li, and corners with 6 Li (Li–As–Li 129°) and 12 Sc. Through its 4 As, Li2 shares faces with 3 Li, edges with 3 Li and 3 Sc, and corners with 9 Li (Li–As–Li 113 to 129°) and 6 Sc. Through its 6 As, Sc shares faces with 2 Li, edges with 6 Li and 6 Sc, and corners with 24 Li.", "The formation energy is relative to bcc Li, hcp Sc (ferromagnetic in r²SCAN, unlike the real metal; the moments lower that metal by about 40 meV per Sc atom) and black As (not its usual form).", "The relaxed crystal is itself among the listed phases, one from Alexandria.", "No moments survive from a start with parallel spins.", "Any gap is under 0.05 eV, as the valence and conduction bands touch or nearly do. They are at most 0.03 eV apart.", "Its bands, in r²SCAN, touch or overlap only slightly, and that functional can close a real gap."]}, "run_times": {"relaxation_and_ground_state": ["The learned potential PET-MAD, first guess at the structure, which DFT may not use (6 atoms): 13 s on 4 vCPUs (Intel Xeon).", "r²SCAN single point, 5 runs (6 atoms): from 6 s (450 k-points, light settings) to 16 s (1,125 k-points) on 4 vCPUs (Intel Xeon), summing to 45 s.", "r²SCAN relaxation (6 atoms, 450 k-points, 4 steps): 5 s on 4 vCPUs (AMD EPYC).", "r²SCAN single point with band energies, 2 runs (6 atoms, 450 k-points): 6 s (bands at 9 k-points) and 18 s (bands at 259 k-points) on 4 vCPUs (Intel Xeon).", "r²SCAN single point with band energies (6 atoms, 450 k-points, bands at 871 k-points): 18 s on 16 vCPUs (Intel Xeon).", "Together these used 11 vCPU-minutes."]}}